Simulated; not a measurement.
{"formula": "PbO", "space_group": "Fmm2", "property": "orbital make-up of the electronic states", "method": {"name": "r²SCAN+rVV10, with Löwdin's projections of the states", "program": "our DFT code", "known_error": "In our tests on 61 crystals, our DFT code and VASP agreed within 0.05 eV on a centre and 1 point on a share nine times in ten, but another choice of orbitals often changes a share by 10 to 60% of itself, and typically moves a centre by 0.1 eV, or by 0.3 for an early metal's d and 0.7 for a metal's p."}, "notes": ["Our DFT code projects the states on free atoms' orbitals, made orthogonal by Löwdin's method, and our own script averages over energy, so counts and shares are approximate.", "A shell's centre is the mean energy of the middle 80% of its filled states, over all its element's atoms, and its marks are the means around their 10% and 90% points. Its count includes its share of the bonds, so a formally empty shell has one too.", "What a shell has below the lowest energy that is counted, as in the 2s bands of N, O and F, is left out, so its count can be short.", "Energies are from the valence-band top, and states are counted down to −12 eV, or −17 for Pb 6s. A shell may have gaps between its marks, so its centre is a mean and needn't be a level. Weight in a distant band can pull a mark far out, and the centre too.", "The shares of the highest filled and the lowest empty state are means over any states that are degenerate with them. Those within 0.3 eV can differ, since a flatter band nearby can outweigh that state.", "The rest of the states lies in shells that aren't named, such as most elements' outer s, or in no orbital, as between the atoms.", "These states are calculated without spin–orbit coupling, which would split Pb 6p.", "The remaining notes are on the crystal's structure and ground state.", "The gap in r²SCAN+rVV10 is typically 20 to 30% too narrow, by our tests.", "With spin–orbit coupling a gap in r²SCAN+rVV10 is usually too narrow, so it needn't be nearer the real one than the gap without."], "caution": "The crystal's structure or ground state is in some doubt; see the notes after the results.", "structure": {"cell": {"a": 4.869, "b": 13.786, "c": 5.052}, "sites": [["Pb", "8c", 0, 0.1493, 0], ["O", "8c", 0, 0.1909, 0.447]], "relaxed_in": "r²SCAN+rVV10", "starting_structure": "a calculated one from the Open Quantum Materials Database"}, "values": {"filled_shells": {"Pb 6s": {"electrons_per_atom": 1.7, "centre_eV": -6.03, "lower_mark_eV": -7.8, "upper_mark_eV": -0.7}, "Pb 6p": {"electrons_per_atom": 1.2, "centre_eV": -2.57, "lower_mark_eV": -5.3, "upper_mark_eV": -0.7}, "O 2p": {"electrons_per_atom": 4.9, "centre_eV": -2.29, "lower_mark_eV": -5.6, "upper_mark_eV": -0.7}}, "shares_within_0.3_eV_of_the_valence_band_top_percent": {"O 2p": 63, "Pb 6s": 21, "Pb 6p": 14, "the rest": 2}, "shares_within_0.3_eV_of_the_conduction_band_bottom_percent": {"Pb 6p": 68, "O 2p": 15, "Pb 6s": 1, "the rest": 16}, "shares_of_the_highest_filled_state_percent": {"O 2p": 72, "Pb 6s": 14, "Pb 6p": 12, "the rest": 2}, "shares_of_the_lowest_empty_state_percent": {"Pb 6p": 70, "O 2p": 13, "the rest": 17}}, "ground_state": {"method": "r²SCAN+rVV10", "program": "our DFT code", "energy_above_hull_meV_per_atom": 69, "magnetic_order": "none"}, "notes_on_the_results": {"notes": ["The remaining notes are on the crystal's structure and ground state.", "The crystal lies 69 meV per atom above another structure of this formula, a measured one (COD 9012701) in space group P4/nmm."]}, "run_times": {"this_property": ["Our DFT code, r²SCAN+rVV10 single point with density of states (4 atoms, 8×8×8 k-mesh, 16×16×16 k-mesh for the density of states): 16 s on 16 vCPUs (AMD EPYC)."]}}